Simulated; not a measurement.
{"molecule": "BCl(NEt2)", "what": "The cross section and rate for the ionisation of chloro(diethylamido)boron by electrons, with its polarisability, in the gas", "formula": "C4H10BClN", "ligands": {"NEt2": "diethylamido"}, "about": "Each species is calculated as one molecule in vacuum, in its lowest form found. Molecules are chosen to fill series, and some have never been made.", "series": ["The ions of MCl(NEt2), in the gas", "The ions of B(NEt2)X, in the gas", "The ions of BClX, in the gas"], "method": {"structure": "The lowest form found of the neutral, a doublet, from starts that the learned potential OrbMol-v2 proposed. It was relaxed in ωB97X-D3(BJ), in PySCF.", "cross_section": "The binary-encounter-Bethe (BEB) model of Kim and Rudd (Phys. Rev. A 50, 3954), a formula with no fitted constant, on the binding and kinetic energies of Hartree–Fock orbitals from PySCF 2.15.1. Those are in def2-TZVP. The level with the largest share (97%) of the orbital that ωB97X-D3(BJ)'s ion lacks is moved to ωB97M-V's vertical ionisation energy, as is any that lies above that, and the others keep Hartree–Fock's energies, which are often too deep. The rates depend strongly on those levels, so they're rougher than the peak. It's the total over all the ions that a collision gives, but leaves out excitation followed by autoionisation. Orbitals of like energies are listed together. Atoms beyond Ne have that basis uncontracted, and SBKJC core potentials, after Huo and Kim (Chem. Phys. Lett. 319, 576). Ionisation from those cores is left out.", "on_G₀W₀'s_levels": "The same sum, on ωB97X-D3(BJ)'s orbitals in that basis, with their binding energies from PySCF's G₀W₀ (density-fitted, by analytic continuation), and with no level moved. Each estimates a band of the photoelectron spectrum, without spin–orbit coupling, though beyond about 20 eV a real band often breaks up into satellites. Levels that DFT puts deeper than 40 eV only keep DFT's energies, and are marked so. A level's make-up is Löwdin's, in the free atoms' orbitals. Each spin has levels of its own, which only roughly stand for the ion's multiplets.", "dipole_and_polarisability": "ωB97M-V without its VV10 term, in PySCF, with all electrons in x2c-TZVPPall and diffuse functions. The polarisability is the electronic part alone, from the dipole in small static fields."}, "checks_against_measurements": ["On 13 measured peak cross sections of main-group molecules (etchants, CO2 and halides of Si, Ga, Ge and Sn), BEB on Hartree–Fock's levels is off by a mean of 1.54 Å² (20.6%), and it misses the limits that were set beforehand (20% in values, 50% in their differences, and 85% of those with the right sign). Its mean signed error is -9.8%, and its largest is 3.71 Å². Its differences between related molecules are 38% off, and 10 of the 11 that are clearly not zero have the right sign. On those 13, BEB on G₀W₀'s levels is off by 22.7%, and misses the limits too. On 7 more (alcohols, oxides of nitrogen and C2H2), which are too few to judge, the two are off by 12.5% and 20.6%, or 16.1% and 19.5% with a rough value for SiMe4.", "The rates, and the cross sections away from the peak, aren't checked.", "On 240 measured photoelectron bands up to 20 eV, of 50 small closed-shell molecules with no metal (matched in order), G₀W₀ is off by a mean of 0.24 eV (1.6%) and at most 1.0 eV, which passes the limit of 3% that was set beforehand. On 58 measured first bands of closed shells, many with heavy atoms, G₀W₀ is off by a mean of 0.15 eV (1.3%) and at most 0.5 eV, which passes the limit of 3% that was set beforehand. Radicals' aren't checked.", "On 16 measured polarisabilities (of hydrides, halides, three metallocenes and OsO4), ωB97M-V is off by a mean of 0.31 Å³ (3.6%), which passes the limit of 6% that was set beforehand, as do its trends. It had no case like this one, so this counts as unchecked."], "vertical_ionisation_energy_eV": {"ωB97M-V": 7.58, "PBE0-D3(BJ)": 7.78, "r²SCAN-D4": 7.82, "B2GP-PLYP-D3(BJ)": 7.66, "CCSD(T)": 7.7}, "Hartree–Fock_orbitals_[binding_eV,kinetic_eV,electrons]": [[9.1, 28.0, 1, "moved to the ionisation energy"], [10.4, 39.8, 1], [10.6, 41.6, 1], [12.4, 24.2, 1], [12.9, 24.7, 3], [13.4, 31.2, 4], [14.2, 29.1, 2], [14.4, 33.0, 2], [14.7, 29.8, 2], [15.5, 29.6, 2], [15.8, 30.5, 2], [16.4, 28.6, 3], [16.9, 26.8, 1], [17.9, 29.2, 2], [19.1, 31.8, 2], [22.5, 37.7, 2], [23.7, 35.2, 2], [26.8, 38.8, 2], [28.2, 36.3, 2], [29.8, 16.3, 2], [33.5, 46.9, 2], [208.0, 296.7, 2], [306.0, 435.9, 8], [423.7, 601.8, 2]], "BEB_cross_section_Å²": {"8 eV": 0.0578, "10 eV": 0.343, "12 eV": 0.752, "15 eV": 2.03, "20 eV": 5.73, "30 eV": 11.4, "50 eV": 16.2, "70 eV": 17.3, "100 eV": 16.8, "200 eV": 13.3, "500 eV": 7.78, "1000 eV": 4.71}, "its_peak": {"eV": 75, "Å²": 17.3}, "BEB_rate_coefficient_for_Maxwellian_electrons_m³_per_s": {"kT = 2 eV": {"value": 5e-16, "with_the_methods'_highest_and_lowest_ionisation_energies": [4.5e-16, 5e-16]}, "kT = 3 eV": {"value": 3.4e-15, "with_the_methods'_highest_and_lowest_ionisation_energies": [3.2e-15, 3.4e-15]}, "kT = 5 eV": {"value": 2.1e-14, "with_the_methods'_highest_and_lowest_ionisation_energies": [2.1e-14, 2.1e-14]}, "kT = 10 eV": {"value": 1.1e-13, "with_the_methods'_highest_and_lowest_ionisation_energies": [1.1e-13, 1.1e-13]}}, "on_G₀W₀'s_levels": {"G₀W₀_levels_[binding_eV,kinetic_eV,electrons,make-up]": [[8.0, 28.2, 1, "46% B 2p, 25% B 2s"], [9.7, 41.6, 2, "54% N 2p"], [11.8, 24.7, 1, "87% Cl 3p"], [12.2, 25.7, 2, "69% Cl 3p"], [12.3, 26.9, 1, "54% Cl 3p"], [12.7, 30.9, 4, "42% C 2p, 36% H 1s"], [13.5, 29.8, 2, "50% C 2p, 38% H 1s"], [13.5, 33.4, 2, "74% C 2p, 21% H 1s"], [13.9, 30.9, 2, "46% C 2p, 30% H 1s"], [14.5, 30.3, 2, "40% C 2p, 24% Cl 3p"], [14.8, 30.8, 2, "48% C 2p"], [15.3, 29.2, 3, "55% C 2p, 21% H 1s"], [15.7, 27.7, 1, "39% C 2p, 23% Cl 3p"], [16.6, 29.9, 2, "51% C 2p, 22% N 2p"], [17.6, 31.9, 2, "43% C 2p, 20% N 2p"], [20.2, 38.6, 2, "26% H 1s, 25% C 2s"], [21.2, 36.2, 2, "36% C 2s, 30% H 1s"], [23.6, 40.0, 2, "43% C 2s, 26% H 1s"], [24.8, 37.4, 2, "57% C 2s, 24% H 1s"], [25.2, 16.6, 2, "74% Cl 3s"], [28.6, 47.4, 2, "43% N 2s, 23% C 2s"], [187.4, 296.3, 2, "99% B 1s", "DFT's"], [280.1, 435.5, 8, "99% C 1s", "DFT's"], [392.6, 601.3, 2, "100% N 1s", "DFT's"]], "BEB_cross_section_Å²": {"10 eV": 0.275, "12 eV": 0.763, "15 eV": 2.55, "20 eV": 6.87, "30 eV": 13.2, "50 eV": 18.2, "70 eV": 19.2, "100 eV": 18.6, "200 eV": 14.6, "500 eV": 8.45, "1000 eV": 5.1}, "its_peak": {"eV": 72, "Å²": 19.2}, "BEB_rate_coefficient_for_Maxwellian_electrons_m³_per_s": {"kT = 2 eV": 5.2e-16, "kT = 3 eV": 3.9e-15, "kT = 5 eV": 2.5e-14, "kT = 10 eV": 1.3e-13}, "agreement": "Its first level, at 8.02 eV, is 6% above ωB97M-V's vertical ionisation energy. Its peak is 11% above that on Hartree–Fock's levels, and its rate at kT = 3 eV is 14% above theirs."}, "in_ωB97M-V": {"dipole_moment_D": 3.01, "mean_polarisability_Å³": 13.5}, "atoms_in_ωB97X-D3(BJ)_Å": "B 0.000 0.000 0.000; Cl 0.479 -0.731 1.527; C -0.576 2.946 1.488; C 0.559 2.355 0.658; N 0.083 1.343 -0.296; C -0.354 1.854 -1.600; C 0.810 2.153 -2.539; H -1.346 3.402 0.845; H -1.056 2.162 2.093; H -0.196 3.725 2.168; H 1.305 1.888 1.317; H 1.081 3.146 0.096; H -1.017 1.102 -2.052; H -0.962 2.760 -1.438; H 0.441 2.556 -3.496; H 1.380 1.234 -2.746; H 1.502 2.893 -2.108", "run_times": ["ωB97X-D3(BJ) relaxations of a neutral species, with its vibrations, and its single points in four functionals and with spin–orbit coupling, and its ions at that structure, its Hartree–Fock orbitals and its dipole in small fields, in PySCF (17 atoms): 633 s on 8 vCPUs (AMD EPYC).", "ωB97X-D3(BJ) single points of a neutral and its cation, with the neutral's Hartree–Fock orbitals and G0W0 levels, in PySCF (17 atoms): 163 s on 8 vCPUs (AMD EPYC)."]}